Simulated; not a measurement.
{"formula": "Rb2TiF6", "space_group": "Fm-3m", "property": "relaxed structure and formation energy", "method": {"name": "r²SCAN", "program": "dft", "known_error": "On oxides and halides in our tests, it missed measured formation enthalpies by 0.07 eV per atom and volumes by 1% on average. Its competing phases and elements may have used one too. Put on one zero, their energies agreed within 0.13 meV per atom in nine of ten, but about one magnetic run in fifty ended in another state."}, "notes": ["A learned potential took the relaxation's first steps, and DFT finished it. No distortion of lower symmetry was looked for, except any that an order of spins or orbitals brings, so the crystal may be unstable against one.", "The hull is built from a list of measured and predicted phases of these elements, in the same method. Most of those were relaxed by a learned potential and then loosely by DFT, which in a few left the potential's cell as it was.", "In our tests the cohesive energies of 22 transition metals missed by 0.4 eV per atom on average, and a compound carries its elements' errors in proportion.", "The formation energy is relative to bcc Rb, ω-Ti (lower in r²SCAN than its usual form) and F₂ molecules.", "The gap of a halide in r²SCAN is typically 25 to 35% too narrow, by our tests."], "structure": {"cell": {"a": 8.574}, "sites": [["Rb", "8c", 0.25, 0.25, 0.25], ["Ti", "4a", 0, 0, 0], ["F", "24e", 0.2182, 0, 0]], "relaxed_in": "r²SCAN", "before_relaxation": {"source": "a calculated one from the Materials Cloud three-dimensional crystals database, as copied in the data set Massive Atomic Diversity", "space_group": "Fm-3m", "cell": {"a": 8.595}, "sites": [["Rb", "8c", 0.25, 0.25, 0.25], ["Ti", "4a", 0, 0, 0], ["F", "24e", 0.2176, 0, 0]]}}, "values": {"formation_energy_eV_per_atom": -3.52, "energy_above_hull_meV_per_atom": 19, "cohesive_energy_eV_per_atom": 4.79, "band_gap_eV": 5.65, "gap_is_direct": false, "least_direct_gap_eV": 5.66, "density_g_per_cm3": 3.51, "volume_Å3_per_atom": 17.51, "magnetic_order": "none", "dimensions_of_bonding": 3, "is_polar": false, "nearest_neighbours_Å": {"Ti–F": 1.87, "Rb–F": 3.04}, "neighbours": {"Rb": "12 F at 3.04 Å [RbF₁₂ cuboctahedron]", "Ti": "6 F at 1.87 Å [TiF₆ octahedron]", "F": "1 Ti at 1.87 Å and 4 Rb at 3.04 Å"}, "shortest_distances_of_other_pairs_Å": {"Rb–Ti": 3.71}, "lowest_mixture_of_other_formulas": [{"formula": "Rb3TiF7", "space_group": "P4/mbm", "share_of_atoms": 0.611, "formation_energy_eV_per_atom": -3.41, "structure_is_from": "the Materials Project"}, {"formula": "RbTiF5", "space_group": "Pmc2_1", "share_of_atoms": 0.389, "formation_energy_eV_per_atom": -3.599, "structure_is_by_analogy": true}], "energy_above_that_mixture_meV_per_atom": -36}, "measured": ["Measured on Rb2TiF6 (P-3m1): density 3.6 g/cm³."], "notes_on_the_results": {"notes": ["The crystal lies 19 meV per atom above another structure of this formula, one built by analogy with a form of Rb₂HfF₆, in space group P-3m1. That structure has a formation energy of −3.539 eV per atom and 15.9 Å³ per atom, and is listed with 9 atoms in its primitive cell. On its own mesh of k-points, that structure's gap is 5.5 eV in r²SCAN.", "No moments survive from a start with parallel spins.", "The band gap is indirect, from Γ to X. The least direct gap lies at X."]}, "run_times": {"relaxation_and_ground_state": ["r²SCAN single point, 2 runs (9 atoms): 6 s (6×6×6 k-mesh) and 8 s (4×4×4 k-mesh, spin-polarised) on 4 vCPUs (AMD EPYC).", "r²SCAN relaxation (9 atoms, 4×4×4 k-mesh, 6 steps): 8 s on 4 vCPUs (AMD EPYC).", "r²SCAN single point with band energies, 2 runs (9 atoms, 4×4×4 k-mesh): 6 s (bands at 12 k-points) and 7 s (bands at 32 k-points) on 4 vCPUs (AMD EPYC).", "Together these used 2.3 vCPU-minutes."]}}